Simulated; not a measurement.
{"material": "amorphous SiO₂/largely crystalline HfO₂ with an oxide layer of 50% Cs and 50% Te", "family": "dipole layers between amorphous silica and largely crystalline hafnia", "design": {"dopant": "Te", "codopant": "Cs", "share": 50}, "added_cations_1e14_per_cm2": {"Cs": 3.63, "Te": 3.63}, "method": "Learned potentials made this structure. NEP89 quenched the two films, and PET-MAD relaxed them, and then, with every mass set to 25 u, melted the middle of the stack at 5000 K, held it at 3200 K for 4.5 ps, cooled it to 1400 K in 9 ps and then to 100 K, and relaxed it. r²SCAN at 500 eV (PAW, Γ point, dipole correction) then relaxed it for up to 12 steps, towards 0.12 eV/Å. Atoms tagged 0 stayed where the potentials put them, and those tagged 2 moved as one body. The undoped stacks' and crystalline oxides' values were calculated beforehand in the DFT code, with the same PAW files. A threshold shift is the vacuum step of a blank, which is the same stack with a layer of HfO₂, less this stack's.", "check_against_measurements": "This method missed its check: for six elements, differences between mean shifts were 0.32 V off, where 0.25 was allowed and predicting no change gives 0.44. That supports a large change's direction, and not its size. The other quantities are unchecked. No measured shift was compared for Cs. No measured shift was compared for Te.", "limits": "There is no silicon channel, gate metal or fixed charge, and the layer was put at the interface by hand. The potentials have no explicit long-range electrostatics. PET-MAD's energies favour large dipoles more than r²SCAN's do, so it probably exaggerates differences between layers. The slab's free faces can set its gap. The melt's height is fixed by an assumed volume for each oxide, which the added thickness mostly repeats.", "note": "This is one small glass. Its step scatters from glass to glass by 0.6 to 1.2 V, depending on the layer, so only the mean of many is a prediction. A state's shares are as the DFT code divides it among the atoms, and another division would give other shares.", "zero_of_the_shifts": "The blank only adds HfO₂ to HfO₂, which should shift nothing, yet its vacuum step lies 0.26 ± 0.05 V from that of the stack with no layer, for an unknown cause. So the zero of these shifts is unsure by about that much, and those from the blank were mostly more negative than the measured ones.", "threshold_shift_of_all_cells_V": {"mean": -1.445, "standard_error": 0.093, "cells": 127, "mean_from_the_stack_with_no_layer": -1.183}, "r2SCAN": {"vacuum_step_hafnia_less_silica_eV": -0.225, "slab_gap_eV": 3.613, "highest_filled_state_shares": {"O": 0.85, "Si": 0.0, "Hf": 0.03, "Te": 0.11, "Cs": 0.0}, "lowest_empty_state_shares": {"O": 0.43, "Si": 0.0, "Hf": 0.06, "Te": 0.48, "Cs": 0.02}, "threshold_shift_V": -0.75, "largest_force_left_eV_per_angstrom": 0.104, "dopants": {"Cs": {"effective_coordination_number": 5.88, "oxygen_bond_angstrom": 3.151, "share_of_its_oxygens_on_Si": 0.33, "share_of_its_oxygens_on_Hf": 0.57}, "Te": {"effective_coordination_number": 3.28, "oxygen_bond_angstrom": 1.913, "share_of_its_oxygens_on_Si": 0.08, "share_of_its_oxygens_on_Hf": 0.58}}, "Si_O_Si_bridges": 48, "oxygens_on_one_Si": 1, "O_O_bonds": 0}, "structure_from_the_learned_potentials": {"cell_angstrom": [10.5, 10.5, 31.0], "elements": "O O O O O O Si O Si Si Si O O O O O Si Si Si O O O O O O Si Si Si O O O Si O O O O Si O O O O Si O O O O Si Si O O Si Si O O Si O O O O O Si Si Si Si O O O Si O O O Si O O Hf O O Hf O Hf O O O Hf O Hf O O O O Hf O Hf Hf Hf Hf O O O O O O Hf O O O Hf O Hf O O O O Hf O O Hf Hf O O O Hf O O Hf O Hf O O O Hf Hf O O O Hf Hf O O O O Hf O O O O O O Te O O O Cs Te Te O O Cs O Cs Cs Te", "tags": "101110011011010001010010011000100001011110010000100011110011111001010101211122122221221112212111211211222111121122221212211221122111221221112221111111111111111111", "positions_angstrom": [[7.739, 2.639, 10.094], [5.072, 6.774, 6.788], [5.939, 5.728, 9.998], [8.09, 4.381, 12.062], [0.998, 8.302, 12.28], [7.881, 7.636, 6.45], [1.552, 8.604, 6.793], [5.896, 8.138, 11.298], [4.388, 5.279, 9.969], [4.148, 9.952, 6.626], [8.106, 0.118, 11.949], [3.644, 6.305, 10.955], [2.979, 3.093, 6.695], [3.56, 2.094, 12.632], [3.766, 5.393, 8.518], [9.77, 1.144, 8.882], [4.413, 2.364, 6.926], [5.486, 8.782, 12.841], [8.202, 1.289, 9.286], [4.162, 3.788, 10.581], [1.189, 4.68, 8.277], [5.832, 3.13, 6.618], [1.732, 0.288, 12.424], [2.469, 7.542, 7.658], [9.342, 5.638, 5.729], [0.91, 6.754, 11.899], [3.337, 0.525, 12.159], [9.357, 4.074, 6.176], [6.7, 7.83, 8.642], [0.802, 9.751, 7.656], [1.041, 6.555, 10.283], [0.252, 5.694, 9.138], [4.373, 0.968, 6.078], [9.897, 6.681, 8.137], [2.63, 5.498, 6.194], [8.078, 6.824, 10.774], [3.447, 0.871, 9.08], [8.269, 1.696, 12.43], [0.627, 9.857, 10.229], [6.002, 2.897, 12.211], [10.003, 6.066, 12.348], [7.42, 2.819, 6.898], [1.883, 1.278, 8.896], [4.218, 4.678, 13.025], [0.444, 3.66, 6.088], [4.423, 2.023, 8.515], [1.805, 4.212, 6.82], [0.62, 0.262, 8.896], [6.852, 9.957, 12.661], [3.784, 10.035, 8.218], [9.432, 7.019, 6.597], [6.34, 7.835, 7.064], [4.239, 9.888, 12.823], [9.694, 4.835, 10.033], [6.608, 7.223, 10.169], [2.029, 6.057, 12.862], [8.34, 2.939, 5.49], [7.462, 1.465, 7.832], [4.474, 7.348, 13.197], [3.737, 0.536, 10.606], [4.462, 3.337, 12.108], [8.911, 5.532, 11.26], [3.637, 6.17, 12.564], [3.541, 6.37, 7.243], [8.438, 3.956, 7.574], [7.88, 0.074, 10.313], [2.795, 9.296, 5.92], [7.516, 2.91, 11.668], [5.598, 9.187, 6.5], [9.576, 10.033, 12.348], [0.24, 7.899, 6.054], [0.59, 9.782, 11.83], [7.814, 3.106, 23.492], [0.851, 9.933, 19.826], [7.404, 8.616, 18.68], [1.68, 4.027, 19.494], [7.813, 10.107, 23.492], [3.975, 1.352, 23.989], [6.487, 1.507, 21.517], [1.31, 6.601, 25.084], [7.858, 1.354, 25.449], [10.342, 6.603, 23.69], [10.341, 3.103, 23.692], [7.946, 3.04, 21.268], [2.605, 4.852, 25.46], [1.31, 3.101, 25.084], [3.686, 8.309, 21.828], [8.764, 8.381, 21.83], [5.715, 1.677, 18.372], [7.857, 4.853, 25.447], [6.564, 3.1, 25.079], [6.302, 9.891, 19.98], [9.227, 4.852, 23.976], [2.597, 3.244, 21.342], [4.972, 1.008, 20.139], [7.683, 10.296, 21.388], [0.164, 1.351, 25.505], [1.248, 4.888, 21.894], [8.853, 9.797, 19.732], [5.418, 1.35, 25.51], [5.416, 0.737, 15.181], [0.625, 1.674, 18.084], [1.31, 10.1, 25.085], [0.163, 4.852, 25.506], [2.564, 6.605, 23.503], [3.749, 4.99, 21.755], [0.085, 4.983, 20.369], [9.027, 4.814, 21.926], [10.191, 1.199, 19.764], [10.34, 10.101, 23.693], [5.743, 3.342, 16.35], [3.722, 1.34, 21.887], [5.088, 10.101, 23.697], [6.564, 6.6, 25.078], [2.605, 1.355, 25.461], [5.417, 8.35, 25.51], [2.368, 2.61, 18.187], [9.228, 1.352, 23.977], [3.746, 2.67, 19.702], [2.562, 3.106, 23.501], [7.815, 6.605, 23.492], [2.503, 6.725, 21.51], [9.699, 3.238, 20.111], [2.605, 8.354, 25.458], [3.977, 8.351, 23.987], [6.612, 7.367, 20.009], [10.298, 8.28, 20.324], [5.417, 4.851, 25.51], [7.856, 8.353, 25.446], [9.59, 8.148, 18.056], [2.315, 10.153, 21.327], [7.607, 6.319, 21.336], [0.163, 8.35, 25.506], [5.088, 3.101, 23.697], [2.917, 3.734, 16.649], [6.564, 10.1, 25.079], [9.228, 8.351, 23.976], [3.43, 1.235, 16.989], [1.299, 1.596, 21.036], [6.786, 4.572, 20.744], [5.089, 6.6, 23.695], [3.975, 4.851, 23.988], [2.562, 10.107, 23.502], [1.252, 6.758, 19.844], [8.075, 1.712, 19.418], [7.481, 6.743, 17.495], [7.948, 1.25, 16.586], [5.986, 8.62, 14.454], [4.238, 2.386, 15.708], [3.511, 10.235, 19.777], [1.132, 8.375, 21.819], [6.477, 9.331, 17.073], [2.049, 9.241, 17.084], [9.328, 6.334, 17.428], [7.273, 2.499, 17.783], [9.162, 6.486, 20.061], [9.111, 1.214, 21.79], [0.483, 3.858, 14.5], [9.658, 6.392, 15.625], [6.748, 5.751, 14.675], [4.803, 5.455, 18.651], [6.911, 10.121, 15.392]]}, "structure_after_r2SCAN": {"cell_angstrom": [10.5, 10.5, 31.0], "elements": "O O O O O O Si O Si Si Si O O O O O Si Si Si O O O O O O Si Si Si O O O Si O O O O Si O O O O Si O O O O Si Si O O Si Si O O Si O O O O O Si Si Si Si O O O Si O O O Si O O Hf O O Hf O Hf O O O Hf O Hf O O O O Hf O Hf Hf Hf Hf O O O O O O Hf O O O Hf O Hf O O O O Hf O O Hf Hf O O O Hf O O Hf O Hf O O O Hf Hf O O O Hf Hf O O O O Hf O O O O O O Te O O O Cs Te Te O O Cs O Cs Cs Te", "tags": "101110011011010001010010011000100001011110010000100011110011111001010101211122122221221112212111211211222111121122221212211221122111221221112221111111111111111111", "positions_angstrom": [[7.731, 2.636, 10.084], [5.072, 6.774, 6.788], [5.953, 5.715, 9.975], [8.08, 4.375, 12.039], [0.994, 8.28, 12.278], [7.881, 7.636, 6.45], [1.552, 8.604, 6.793], [5.918, 8.101, 11.308], [4.399, 5.277, 9.972], [4.148, 9.952, 6.626], [8.141, 0.11, 11.947], [3.674, 6.313, 10.956], [2.979, 3.093, 6.695], [3.568, 2.093, 12.632], [3.766, 5.393, 8.518], [9.77, 1.144, 8.882], [4.413, 2.364, 6.926], [5.566, 8.757, 12.877], [8.202, 1.289, 9.286], [4.158, 3.788, 10.581], [1.189, 4.68, 8.277], [5.832, 3.13, 6.618], [1.801, 0.238, 12.427], [2.469, 7.542, 7.658], [9.342, 5.638, 5.729], [0.919, 6.732, 11.902], [3.4, 0.511, 12.167], [9.357, 4.074, 6.176], [6.7, 7.83, 8.642], [0.802, 9.751, 7.656], [1.054, 6.538, 10.279], [0.252, 5.694, 9.138], [4.373, 0.968, 6.078], [9.897, 6.681, 8.137], [2.63, 5.498, 6.194], [8.104, 6.809, 10.748], [3.447, 0.871, 9.08], [8.266, 1.69, 12.418], [0.66, 9.851, 10.221], [6.0, 2.881, 12.2], [10.018, 6.036, 12.338], [7.42, 2.819, 6.898], [1.883, 1.278, 8.896], [4.235, 4.683, 13.021], [0.444, 3.66, 6.088], [4.423, 2.023, 8.515], [1.805, 4.212, 6.82], [0.62, 0.262, 8.896], [6.932, 9.889, 12.653], [3.784, 10.035, 8.218], [9.432, 7.019, 6.597], [6.34, 7.835, 7.064], [4.349, 9.916, 12.833], [9.699, 4.82, 10.016], [6.626, 7.208, 10.174], [2.052, 6.047, 12.852], [8.34, 2.939, 5.49], [7.462, 1.465, 7.832], [4.463, 7.373, 13.213], [3.763, 0.536, 10.6], [4.467, 3.34, 12.112], [8.922, 5.514, 11.254], [3.662, 6.182, 12.57], [3.541, 6.37, 7.243], [8.438, 3.956, 7.574], [7.899, 0.07, 10.307], [2.795, 9.296, 5.92], [7.514, 2.902, 11.664], [5.598, 9.187, 6.5], [9.631, 10.072, 12.335], [0.24, 7.899, 6.054], [0.632, 9.772, 11.826], [8.229, 2.712, 23.631], [1.271, 9.543, 19.978], [7.798, 8.287, 18.768], [2.097, 3.656, 19.643], [8.229, 9.713, 23.632], [4.391, 0.958, 24.128], [6.916, 1.124, 21.61], [1.725, 6.207, 25.223], [8.273, 0.96, 25.588], [10.757, 6.209, 23.83], [10.756, 2.709, 23.832], [8.366, 2.664, 21.414], [3.02, 4.458, 25.6], [1.726, 2.707, 25.224], [4.107, 7.918, 21.968], [9.19, 7.974, 21.967], [6.14, 1.392, 18.508], [8.272, 4.46, 25.586], [6.98, 2.707, 25.218], [6.721, 9.548, 20.052], [9.643, 4.458, 24.116], [3.01, 2.85, 21.483], [5.386, 0.655, 20.256], [8.086, 9.885, 21.523], [0.579, 0.958, 25.644], [1.662, 4.5, 22.049], [9.256, 9.393, 19.872], [5.833, 0.957, 25.649], [5.814, 0.515, 15.285], [1.044, 1.318, 18.239], [1.726, 9.707, 25.224], [0.579, 4.459, 25.646], [2.979, 6.211, 23.642], [4.168, 4.591, 21.886], [0.506, 4.593, 20.526], [9.44, 4.44, 22.069], [10.622, 0.808, 19.915], [10.755, 9.707, 23.833], [6.082, 3.081, 16.467], [4.154, 0.952, 22.013], [5.504, 9.708, 23.836], [6.98, 6.206, 25.217], [3.02, 0.961, 25.601], [5.832, 7.956, 25.649], [2.759, 2.288, 18.298], [9.643, 0.958, 24.116], [4.132, 2.279, 19.819], [2.978, 2.712, 23.641], [8.23, 6.212, 23.631], [2.929, 6.327, 21.651], [10.135, 2.837, 20.3], [3.02, 7.96, 25.598], [4.392, 7.957, 24.127], [7.09, 7.037, 20.141], [10.723, 7.882, 20.463], [5.833, 4.457, 25.649], [8.272, 7.959, 25.586], [9.968, 7.761, 18.152], [2.746, 9.758, 21.468], [8.056, 5.949, 21.459], [0.578, 7.956, 25.646], [5.504, 2.708, 23.836], [3.245, 3.43, 16.739], [6.98, 9.706, 25.218], [9.643, 7.958, 24.116], [3.861, 0.947, 17.112], [1.714, 1.199, 21.204], [7.241, 4.193, 20.828], [5.504, 6.207, 23.835], [4.391, 4.457, 24.128], [2.978, 9.714, 23.642], [1.679, 6.368, 19.984], [8.532, 1.344, 19.473], [7.828, 6.391, 17.602], [8.294, 0.828, 16.68], [6.147, 8.475, 14.435], [4.614, 2.116, 15.82], [3.945, 9.845, 19.92], [1.545, 7.973, 21.957], [6.831, 8.951, 17.109], [2.649, 8.85, 17.36], [9.661, 5.976, 17.507], [7.716, 2.12, 17.892], [9.597, 6.088, 20.174], [9.503, 0.802, 21.903], [0.94, 3.701, 14.602], [9.927, 6.022, 15.696], [6.907, 5.63, 14.805], [5.253, 5.07, 18.814], [7.233, 9.829, 15.476]]}, "run_times": ["melt and quench of 2 cells with the learned potential PET-MAD, 64 runs (162 atoms): 2,031 to 5,428 s each on 4 vCPUs (AMD EPYC, Intel Xeon).", "r²SCAN relaxation, 127 runs (162 atoms): 138 to 1,164 s each on 16 vCPUs (AMD EPYC, Intel Xeon).", "HSE06 single point, 4 runs (162 atoms): 661 to 1,314 s each on 16 vCPUs (AMD EPYC, Intel Xeon)."]}